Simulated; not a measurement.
{"formula": "BaVSbO6", "space_group": "P-31c", "property": "large polarons", "method": {"name": "r²SCAN, by Fröhlich's model and Feynman's solution of it, from the band masses, the Born charges and the vibrations at Γ", "program": "dft", "known_error": "In our tests on six simple semiconductors and halides, the electrons' coupling lay within 20% of the value that follows from measurements in five (listed by Devreese, arXiv:cond-mat/0004497) and was half of it in CuCl (whose measured phonon we took from memory), and holes, edges of d or f bands and compounds of Pb, Bi or Po weren't tested."}, "notes": ["Spin–orbit coupling is left out. Where an edge is made of the levels of Sb, other than s levels, it can change that carrier's mass severalfold, and the other values change with the mass.", "Masses are in electron masses, at the polar phonons' energy from each band edge, and α is the Fröhlich coupling. The model leaves out short-range forces, which can trap a carrier whatever its α.", "The remaining notes are on the crystal's structure and ground state.", "The gap in r²SCAN is typically 20 to 30% too narrow, by our tests."], "values": {"electron_frohlich_coupling": 4.49, "electron_polaron_binding_meV": 219, "electron_polaron_mass_m_e": 4.5, "hole_frohlich_coupling": null, "hole_polaron_binding_meV": null, "hole_polaron_mass_m_e": null, "mean_longitudinal_polar_phonon_meV": 49}, "structure": {"cell": {"a": 5.197, "c": 11.428}, "sites": [["Ba", "2b", 0, 0, 0], ["V", "2c", "1/3", "2/3", 0.25], ["Sb", "2d", "2/3", "1/3", 0.25], ["O", "12i", 0.0142, 0.4034, 0.1543]], "relaxed_in": "r²SCAN", "starting_structure": "a calculated one from the Alexandria database"}, "ground_state": {"method": "r²SCAN", "program": "dft", "energy_above_hull_meV_per_atom": 90, "magnetic_order": "none"}, "notes_on_the_results": {"notes": ["ε∞ is 4.32 and ε₀ is 24.9, and 1/ε∞ − 1/ε₀, as a mean over directions, is 0.193. The longitudinal polar modes that screen most lie between 12 and 87 meV. One mean stands for them only roughly.", "Electrons, at Γ: the conductivity mass is 1.3, and α uses ⟨√m⟩² = 1.4. Summed over the polar modes, α is 4.49, and with a mean phonon of 46 meV the length √(ħ/2mω) is 7.7 Å. The polaron is bound by 219 meV, and its mass is 4.5. With the band's anisotropy, the coupling adds to the polaron's mass, to first order, as α = 5.10 would in a round band. By direction and band, the masses run from about 0.83 to 7.8 or more, so one mass stands for them only roughly. The band is no ellipsoid, and by a rough estimate its warping could change the polaron's mass by a tenth to a fifth.", "Holes, at Γ: the conductivity mass is 3.5, and α uses ⟨√m⟩² = 3.2. Summed over the polar modes, α is 5.85, and with a mean phonon of 52 meV the length √(ħ/2mω) is 4.8 Å. The polaron is bound by 339 meV, and its mass is 32. With the band's anisotropy, the coupling adds to the polaron's mass, to first order, as α = 7.78 would in a round band. By direction and band, the masses run from about 1.0 to 6.6 or more, so one mass stands for them only roughly. The polaron's binding and mass are unsure, since so strongly coupled a carrier may well trap itself and hop, which a large polaron's model doesn't describe. None of these numbers for the holes counts as a value, since in r²SCAN another valley at M, or a flat stretch of the band, lies within 0.05 eV of their edge, and the model leaves that out.", "Each band within 0.12 eV of an edge is calculated out to 0.4 Å⁻¹ from it, and interpolated smoothly between the calculated directions. The conductivity mass is from the carriers' mean squared speed in those bands, by Boltzmann's weights. Their kT is set to two fifths of the phonons' energy, so that a parabolic band's current would be carried at that energy.", "For the coupling and the range of masses, a band is taken as a parabola in each direction, which understates α and the polaron's mass where it flattens further out. Where it doesn't reach the phonons' energy, the parabola is fitted where it comes nearest to that, and is rough. In the coupling, a split-off band counts by its Boltzmann factor at 300 K, or is left out if it's over 0.04 eV away and flat in some direction. A polaron's mass is the conductivity mass times the factor that Feynman's whole solution gives for the ellipsoid that best fits its band."]}, "run_times": {"this_property": ["r²SCAN DFPT Γ-point phonons, permittivity and Born charges with their ground state (18 atoms, 75 k-points, further k-points of its own for the field's response): 54 s on 16 vCPUs (Intel Xeon).", "r²SCAN single point with band energies (18 atoms, 48 k-points, bands at 56 k-points): 14 s on 16 vCPUs (Intel Xeon).", "r²SCAN single point with band energies, 3 runs (18 atoms, 48 k-points, bands at 6 k-points): 11 to 13 s each on 4 vCPUs (Intel Xeon), summing to 36 s.", "Together these used 21 vCPU-minutes."]}}